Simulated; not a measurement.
{"formula": "Y3NiIr", "space_group": "C2/m", "property": "relaxed structure and formation energy", "method": {"name": "r²SCAN", "program": "dft", "known_error": "On alloys and other crystals with few anions or none in our tests, it missed measured formation enthalpies by 0.05 eV per atom and volumes by 1.5% on average. Its competing phases and elements may have used any of our builds. Put on one zero, their energies agreed within 0.13 meV per atom in nine of ten, but about one magnetic run in fifty ended in another state."}, "notes": ["A learned potential took the relaxation's first steps, and DFT finished it. No distortion of lower symmetry was looked for, except any that an order of spins or orbitals brings, so the crystal may be unstable against one.", "The values with spin–orbit coupling rest on a further run, with no atom moved. All the others leave it out.", "The hull is built from a list of measured and predicted phases of these elements, in the same method. Most of those were relaxed by a learned potential and then loosely by DFT, which in a few left the potential's cell as it was.", "In our tests the cohesive energies of 22 transition metals missed by 0.4 eV per atom on average, and a compound carries its elements' errors in proportion.", "The states at the Fermi level are averaged over about 0.1 eV.", "A label such as Y1 counts that element's sites, in the structure's order.", "The formation energy is relative to hcp Y (ferromagnetic in r²SCAN, unlike the real metal; the moments lower that metal by about 40 meV per Y atom), ferromagnetic fcc Ni and fcc Ir.", "Our list of phases has no other structure of this formula, so none was compared."], "values": {"formation_energy_eV_per_atom": -0.577, "energy_above_hull_meV_per_atom": 32, "cohesive_energy_eV_per_atom": 5.4, "band_gap_eV": 0.0, "states_at_fermi_level_per_eV_per_atom": 0.81, "unenhanced_sommerfeld_coefficient_mJ_per_K2_per_mol_of_atoms": 1.9, "density_g_per_cm3": 7.44, "volume_Å3_per_atom": 23.1, "magnetic_order": "none", "formation_energy_with_spin_orbit_eV_per_atom": -0.569, "band_gap_with_spin_orbit_eV": 0.0, "states_at_fermi_level_with_spin_orbit_per_eV_per_atom": 0.81, "dimensions_of_bonding": 3, "is_polar": false, "nearest_neighbours_Å": {"Ni–Ni": 2.45, "Ni–Ir": 2.66, "Y–Ir": 2.78, "Y–Ni": 2.8}, "neighbours": {"Y1": "2 Ir at 2.78 Å, 1 Ni at 2.80 Å and 8 Y at 3.46 to 3.68 Å", "Y2": "3 Ir (2 at 2.88 and 1 at 3.36 Å), 2 Ni at 2.96 Å and 8 Y at 3.44 to 3.68 Å", "Y3": "4 Ni (2 at 2.90 and 2 at 2.95 Å), 3 Ir (2 at 3.00 and 1 at 3.20 Å) and 6 Y at 3.44 to 3.69 Å", "Ni": "1 Ni at 2.45 Å, 1 Ir at 2.66 Å and 7 Y at 2.80 to 2.96 Å", "Ir": "1 Ni at 2.66 Å and 8 Y at 2.78 to 3.36 Å"}, "shortest_distances_of_other_pairs_Å": {"Ir–Ir": 3.94}, "lowest_mixture_of_other_formulas": [{"formula": "YNi", "space_group": "Pnma", "share_of_atoms": 0.4, "formation_energy_eV_per_atom": -0.374, "structure_is_from": "the Materials Project"}, {"formula": "Y7Ir3", "space_group": "Pnma", "share_of_atoms": 0.333, "formation_energy_eV_per_atom": -0.713, "structure_is_by_analogy": true}, {"formula": "Y5Ir3", "space_group": "P4/ncc", "share_of_atoms": 0.267, "formation_energy_eV_per_atom": -0.832, "structure_is_from": "the Materials Project"}], "energy_above_that_mixture_meV_per_atom": 32}, "structure": {"cell": {"a": 13.368, "b": 3.94, "c": 9.239, "beta": 108.33}, "sites": [["Y", "4i", 0.1028, 0, 0.1827], ["Y", "4i", 0.3603, 0, 0.1235], ["Y", "4i", 0.3662, 0, 0.4983], ["Ni", "4i", 0.0328, 0, 0.6398], ["Ir", "4i", 0.2427, 0, 0.7445]], "relaxed_in": "r²SCAN", "before_relaxation": {"source": "a calculated one, made by putting other elements into a structure from the Materials Project or the Crystallography Open Database and relaxing it with the learned potential PET-OMat", "space_group": "C2/m", "cell": {"a": 13.42, "b": 3.936, "c": 9.172, "beta": 107.01}, "sites": [["Y", "4i", 0.1011, 0, 0.1806], ["Y", "4i", 0.359, 0, 0.1227], ["Y", "4i", 0.3652, 0, 0.4991], ["Ni", "4i", 0.0346, 0, 0.6413], ["Ir", "4i", 0.2436, 0, 0.7427]]}}, "notes_on_the_results": {"notes": ["No lower state came from starting with parallel or opposed spins."]}, "run_times": {"relaxation_and_ground_state": ["The learned potential PET-OMat, first guess at the structure, which DFT may not use (10 atoms): 11 s on 4 vCPUs (AMD EPYC).", "r²SCAN single point, 4 runs (10 atoms): from 12 s (144 k-points, light settings) to 29 s (48 k-points, spin-polarised) on 4 vCPUs (AMD EPYC), summing to 68 s.", "r²SCAN single point, 9 runs: from 11 s (10 atoms, 144 k-points, spin-polarised, light settings) to 39 s (20 atoms, 72 k-points, spin-polarised, light settings) on 16 vCPUs (AMD EPYC), summing to 3.0 min.", "r²SCAN relaxation (10 atoms, 180 k-points, 5 steps): 14 s on 16 vCPUs (AMD EPYC).", "r²SCAN single point with band energies (10 atoms, 225 k-points, bands at 282 k-points): 17 s on 16 vCPUs (AMD EPYC).", "r²SCAN single point with density of states (10 atoms, 108 k-points, 864-point k-mesh for the density of states): 12 s on 16 vCPUs (AMD EPYC).", "r²SCAN+SOC single point with density of states (10 atoms, 108 k-points, 864-point k-mesh for the density of states): 39 s on 16 vCPUs (AMD EPYC).", "Together these used 75 vCPU-minutes."]}}